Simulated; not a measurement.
{"formula": "BaTiO3", "space_group": "P4mm", "property": "relaxed structure and ground state", "method": {"name": "MS2", "program": "VASP 6.6.1", "in_general": "The crystal is relaxed with density functional theory in VASP, a plane-wave PAW code, using MS2, a meta-GGA functional, with spin. DFT starts from a learned potential's guess (PET-MAD or PET-OMat) where that lies near the starting structure, and from the starting structure too where the guess goes far. A few collinear magnetic orders are tried wherever a moment survives, and the relaxation keeps the starting symmetry unless such an order lowers it. All this is at 0 K, for perfectly ordered crystals, without zero-point energy, spin–orbit coupling, a Hubbard U or long-range dispersion forces. VASP gives the energies, forces and stresses, and our own optimiser moves the atoms and the cell, with the stress corrected for the finite cutoff. In our tests, runs on one structure settled in states up to 0.17 eV per atom apart, and volumes were up to 8% too small."}, "values": {"volume_Å3_per_atom": 12.84, "density_g_per_cm3": 6.03, "formation_energy_eV_per_atom": -3.257, "band_gap_eV": 2.15, "least_direct_gap_eV": 2.57, "magnetic_order": "none"}, "structure": {"cell": {"a": 3.971, "c": 4.07}, "sites": [["Ba", "1a", 0, 0, 0], ["Ti", "1b", 0.5, 0.5, 0.4834], ["O", "1b", 0.5, 0.5, 0.0312], ["O", "2c", 0.5, 0, 0.5187]], "relaxed_in": "MS2", "starting_structure": "a measured one from the Crystallography Open Database", "before_relaxation": {"space_group": "P4mm", "cell": {"a": 3.99, "c": 4.023}, "sites": [["Ba", "1a", 0, 0, 0], ["Ti", "1b", 0.5, 0.5, 0.478], ["O", "1b", 0.5, 0.5, 0.021], ["O", "2c", 0.5, 0, 0.512]]}}, "measured": ["Measured at 298 K: a = 3.990 Å and c = 4.023 Å (Aimi et al., Journal of the Ceramic Society of Japan, 2020; COD 1559964). The relaxed volume is 0.2% larger. In the measured cell, the relaxed fractional coordinates put every atom within 0.03 Å of its measured place."], "notes_on_the_results": {"notes": ["Relaxed BaTiO₃: space group P4mm, 5 atoms in the primitive cell, 12.84 Å³ per atom, 6.03 g/cm³", "Neighbours: Ba has 12 O (4 at 2.79, 4 at 2.81 and 4 at 2.90 Å) [BaO₁₂ cuboctahedron]. Ti has 6 O (1 at 1.84, 4 at 1.99 and 1 at 2.23 Å) [TiO₆ octahedron, uneven bonds, angles 86 to 94°]. O1 has 2 Ti at 1.84 and 2.23 Å (180° apart) and 4 Ba at 2.81 Å. O2 has 2 Ti at 1.99 Å (172° apart) and 4 Ba (2 at 2.79 and 2 at 2.90 Å). The shortest Ba–Ti distance is 3.43 Å, Ba–Ba 3.97 Å and Ti–Ti 3.97 Å.", "Formation energy: −3.257 eV per atom, from bcc Ba (space group Im-3m), hcp Ti (space group P6_3/mmc) and O₂ molecules.", "Magnetism: no moments survive from a start with parallel spins.", "Band gap (MS2): 2.15 eV, indirect, from A to Γ. The least direct gap is 2.57 eV, at Γ."]}, "run_times": {"this_calculation": ["VASP, MS2 single point (5 atoms, 5×5×5 k-mesh, spin-polarised, light settings): 61 s on 4 vCPUs (AMD EPYC).", "The learned potential PET-OMat, finite-difference Hessian to precondition DFT's relaxation, 3 runs (5 atoms): 9 to 10 s each on 4 vCPUs (AMD EPYC), summing to 29 s.", "VASP, MS2 relaxation, 3 runs (5 atoms, 3 steps): from 82 s (5×5×5 k-mesh) to 1.8 min (288 k-points) on 4 vCPUs (AMD EPYC), summing to 4.6 min.", "VASP, MS2 single point with band energies (5 atoms, 128 k-points, bands at 96 k-points): 90 s on 4 vCPUs (AMD EPYC).", "Together these used 31 vCPU-minutes."]}}